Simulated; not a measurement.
{"formula": "BaV6O11", "space_group": "P6_3/mmc", "property": "relaxed structure and ground state", "method": {"name": "BLYP", "program": "dft", "in_general": "The crystal is relaxed with density functional theory in a plane-wave PAW code, using BLYP, a GGA functional, with spin. DFT starts from a learned potential's guess (PET-MAD or PET-OMat) where that lies near the starting structure, and from the starting structure too where the guess goes far. A few collinear magnetic orders are tried wherever a moment survives, and the relaxation keeps the starting symmetry unless such an order lowers it. All this is at 0 K, for perfectly ordered crystals, without zero-point energy, spin–orbit coupling, a Hubbard U or long-range dispersion forces.", "caveats": ["The ground state's runs didn't search the filling of the open d or f shell, so a state of lower energy, perhaps with a gap, may have been missed."]}, "notes": ["The V ions lie on a symmetry axis with their d level partly filled, and no run started from a Jahn–Teller distortion that alternates from ion to ion. So BLYP could have missed a gap that needs such a distortion, or an order of the orbitals or charges."], "structure": {"cell": {"a": 5.892, "c": 13.49}, "sites": [["Ba", "2c", "1/3", "2/3", 0.25], ["V", "2d", "1/3", "2/3", 0.75], ["V", "4e", 0, 0, 0.1461], ["V", "6g", 0.5, 0, 0], ["O", "4f", "1/3", "2/3", 0.5854], ["O", "6h", 0.8485, 0.697, 0.25], ["O", "12k", 0.1698, 0.3396, 0.079]], "relaxed_in": "BLYP", "starting_structure": "a calculated one from the Materials Project", "before_relaxation": {"space_group": "P6_3/mmc", "cell": {"a": 5.818, "c": 13.258}, "sites": [["Ba", "2c", "1/3", "2/3", 0.25], ["V", "2d", "1/3", "2/3", 0.75], ["V", "4e", 0, 0, 0.1467], ["V", "6g", 0.5, 0, 0], ["O", "4f", "1/3", "2/3", 0.5859], ["O", "6h", 0.8505, 0.701, 0.25], ["O", "12k", 0.1703, 0.3406, 0.0788]]}}, "values": {"volume_Å3_per_atom": 11.26, "density_g_per_cm3": 5.07, "formation_energy_eV_per_atom": -2.556, "band_gap_eV": 0.0, "magnetic_order": "ferromagnetic", "net_spin_moment_μB_per_formula_unit": 10.0, "largest_atomic_spin_moment_μB": 1.34}, "notes_on_the_results": {"notes": ["Relaxed BaV₆O₁₁: space group P6_3/mmc, 36 atoms in the primitive cell, 11.26 Å³ per atom, 5.07 g/cm³", "Neighbours: Ba has 12 O (6 at 2.85 and 6 at 2.95 Å) [BaO₁₂ anticuboctahedron]. V1 has 5 O (3 at 1.86 and 2 at 2.22 Å) [VO₅ trigonal bipyramid]. V2 and V3 have 6 O at 1.96 to 2.09 Å [VO₆ octahedron, angles 80 to 100°]. O1 has 4 V (3 at 2.05 and 1 at 2.22 Å). O2 has 3 V (1 at 1.86 and 2 at 2.09 Å) and 2 Ba at 2.95 Å. O3 has 3 V (1 at 1.96 and 2 at 1.99 Å) and 1 Ba at 2.85 Å. The shortest V–V distance is 2.80 Å and Ba–V 3.40 Å.", "Formation energy: −2.556 eV per atom, from bcc Ba (space group Im-3m), bcc V (space group Im-3m) and O₂ molecules.", "Magnetism: ferromagnetic, with a net moment of 10.00 μB per formula unit (μ₀M = 0.575 T). The moments within atomic spheres, whose radii are about 0.4 of each atom's shortest bond and so grow with it, are V1 1.26, V2 1.34, V3 1.28 μB.", "This is the lowest state found from 13 collinear starts. On the structure relaxed from parallel spins, rougher runs with fewer k-points give the states these energies in meV per V, by the share of pairs that are opposed: parallel, 0; none of V2–V2 at 2.80 Å, 2/3 of V3–V3 at 2.95 Å, 1/3 of V2–V3 at 3.54 Å and none of V1–V2 at 3.68 Å, +17.3; all of V2–V2 at 2.80 Å, none of V3–V3 at 2.95 Å, none of V2–V3 at 3.54 Å and half of V1–V2 at 3.68 Å, +21. With each relaxed and with the full k-points, the best other state (none of V2–V2 at 2.80 Å, 2/3 of V3–V3 at 2.95 Å, half of V2–V3 at 3.54 Å and none of V1–V2 at 3.68 Å) lies 11.8 meV per V higher. The list leaves out further states, from +31 up.", "Band gap (BLYP): none, so it is a metal. The density of states at the Fermi level, averaged over about 0.1 eV, is 0.65 per eV per atom. Its spin polarisation is 100%, in favour of the majority spin. It is a half-metal: the minority spin has a gap of 2.83 eV, with the Fermi level 2.59 eV above the gap's lower edge."]}, "run_times": {"this_calculation": ["The learned potential PET-OMat, first guess at the structure, which DFT may not use (36 atoms): 14 s on 4 vCPUs (Intel Xeon).", "BLYP single point, 6 runs (36 atoms): from 9 s (75 k-points, light settings) to 26 s (32 k-points, spin-polarised) on 4 vCPUs, summing to 2.0 min.", "BLYP single point, 13 runs (spin-polarised): from 8 s (36 atoms, 108 k-points, light settings) to 2.3 min (36 atoms, 252 k-points) on 16 vCPUs, summing to 9.8 min.", "BLYP relaxation, 3 runs (36 atoms, 147 k-points, spin-polarised): from 42 s (7 steps) to 3.0 min (8 steps) on 16 vCPUs (Intel Xeon), summing to 5.1 min.", "BLYP single point with band energies, 2 runs (36 atoms, 324 k-points, spin-polarised): 17 s (bands at 3 k-points) and 45 s (bands at 72 k-points) on 16 vCPUs (AMD EPYC).", "Together these used 4.4 vCPU-hours."]}}